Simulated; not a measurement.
{"formula": "Na3SmBr6", "space_group": "R-3", "property": "effective masses", "method": {"name": "r²SCAN+rVV10 without spin–orbit coupling or phonons, as the bare bands' conductivity masses, averaged over each edge's carriers at 300 K", "program": "Our DFT code and BoltzTraP2 26.3.1"}, "notes": ["A carrier's mass is the harmonic mean over directions.", "The distance to the next band is the least at one k-point, among the states within 0.1 eV of the edge.", "Real 4f levels, which are left out, can lie within the gap, and then take the place of a band edge.", "Coordinates of k are in the reciprocal axes of the conventional cell.", "The remaining notes are on the crystal's structure and ground state.", "Sm is calculated as trivalent, with its 4f electrons held in the core, so their moment and levels are left out. Its PAW file is pslibrary's, regenerated with an added f projector that was set by agreement with VASP.", "Sm's empty 4f level may really lie below the conduction band, and narrow the gap.", "The gap in r²SCAN+rVV10 is usually too narrow, unless a real 4f level lies inside it."], "caution": "Some of these results are doubtful; see the notes after them.", "structure": {"cell": {"a": 7.297, "c": 20.157}, "sites": [["Na", "3a", 0, 0, 0], ["Na", "6c", 0, 0, 0.3116], ["Sm", "3b", 0, 0, 0.5], ["Br", "18f", 0.0137, 0.3646, 0.252]], "relaxed_in": "r²SCAN+rVV10", "starting_structure": "a calculated one from the Open Quantum Materials Database"}, "values": {"electron_mass_mₑ": 4.5, "electron_masses_by_direction_mₑ": {"in the ab plane": 4.2, "along c": 5.5}, "electron_density_of_states_mass_mₑ": 8.5, "effective_density_of_conduction_states_at_300_K_per_cm3": 6.3e+20, "conduction_bottom_at": "zone-boundary point k = (0.5, 0, 0.5)", "distance_to_the_next_conduction_band_eV": 0.0, "hole_mass_mₑ": 4.0, "hole_masses_by_direction_mₑ": {"in the ab plane": 3.6, "along c": 5.1}, "hole_density_of_states_mass_mₑ": 9.0, "effective_density_of_valence_states_at_300_K_per_cm3": 6.7e+20, "valence_top_at": "near k = (0.03, 0.1, 0.33)", "distance_to_the_next_valence_band_eV": 0.0}, "ground_state": {"method": "r²SCAN+rVV10", "program": "our DFT code", "energy_above_hull_meV_per_atom": 38, "magnetic_order_without_4f_moments": "none"}, "notes_on_the_results": {"notes": ["The remaining notes are on the crystal's structure and ground state.", "Another structure of this formula, one built by analogy with a form of Na₃GdBr₆, in space group R3, lies 13 meV per atom below the crystal."], "on_the_method": {"known_error": "We have no test on bands as narrow as its electrons' and holes', whose masses depend strongly on the functional, and whose real carriers often hop as small polarons."}}, "run_times": {"this_property": ["Our DFT code, r²SCAN+rVV10 single point with band energies, 2 runs (10 atoms, 50 k-points): 8 s (bands at 1 k-point) and 12 s (bands at 36 k-points) on 4 vCPUs (AMD EPYC).", "Our DFT code, r²SCAN+rVV10 single point with band energies, 4 runs (10 atoms, 50 k-points): from 13 s (bands at 320 k-points) to 17 s (bands at 274 k-points) on 16 vCPUs (AMD EPYC), summing to 59 s.", "BoltzTraP2, band interpolation and Boltzmann transport (10 atoms, 10 bands, 539 irreducible k-points): 7 s on 4 vCPUs (AMD EPYC).", "Together these used 18 vCPU-minutes."]}}